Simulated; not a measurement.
{"formula": "Sr2As2S5", "space_group": "Pca2_1", "property": "electric field gradients and quadrupole couplings", "method": {"name": "r²SCAN", "program": "dft", "known_error": "In our tests on 74 crystals, 83 quadrupole couplings of various elements lay typically 10% from the measured ones, and within 25% four times in five, though small ones can be far off."}, "notes": ["The gradients are for atoms at rest. Vzz is the tensor's principal value of largest size. A coupling is the size of eQVzz/h, for the isotope's tabulated quadrupole moment Q (Stone, IAEA, INDC(NDS)-0833, 2021). A site's number counts its element's sites in the structure's order.", "The remaining notes are on the crystal's structure and ground state.", "The gap in r²SCAN is typically 20 to 30% too narrow, by our tests."], "structure": {"cell": {"a": 17.087, "b": 8.996, "c": 11.621}, "sites": [["Sr", "4a", 0.0715, 0.0009, 0], ["Sr", "4a", 0.0789, 0.5026, 0.011], ["Sr", "4a", 0.1762, 0.4969, 0.3403], ["Sr", "4a", 0.1791, 0.9807, 0.3508], ["As", "4a", 0.0043, 0.7191, 0.2725], ["As", "4a", 0.1267, 0.1355, 0.6564], ["As", "4a", 0.1292, 0.7619, 0.7003], ["As", "4a", 0.2415, 0.266, 0.0781], ["S", "4a", 0.0002, 0.4735, 0.2668], ["S", "4a", 0.038, 0.9464, 0.7334], ["S", "4a", 0.0483, 0.7496, 0.4529], ["S", "4a", 0.0726, 0.1985, 0.4874], ["S", "4a", 0.1164, 0.7608, 0.1765], ["S", "4a", 0.133, 0.2266, 0.177], ["S", "4a", 0.1838, 0.7486, 0.8754], ["S", "4a", 0.1969, 0.2373, 0.8963], ["S", "4a", 0.2129, 0.9378, 0.6138], ["S", "4a", 0.2443, 0.508, 0.5896]], "relaxed_in": "r²SCAN", "starting_structure": "a guess, made by putting other elements into another crystal's structure, and relaxing or resizing it with learned potentials"}, "values": {"sites": {"Sr1": {"Vzz_1e21_V_per_m2": 2.11, "asymmetry": 0.66, "isotope": "87Sr", "quadrupole_coupling_size_MHz": 15.5, "highest_NQR_line_MHz": 2.49}, "Sr2": {"Vzz_1e21_V_per_m2": 4.06, "asymmetry": 0.76, "isotope": "87Sr", "quadrupole_coupling_size_MHz": 29.9, "highest_NQR_line_MHz": 4.75}, "Sr3": {"Vzz_1e21_V_per_m2": -3.22, "asymmetry": 0.18, "isotope": "87Sr", "quadrupole_coupling_size_MHz": 23.7, "highest_NQR_line_MHz": 3.95}, "Sr4": {"Vzz_1e21_V_per_m2": 2.45, "asymmetry": 0.64, "isotope": "87Sr", "quadrupole_coupling_size_MHz": 18.1, "highest_NQR_line_MHz": 2.91}, "As1": {"Vzz_1e21_V_per_m2": -16.2, "asymmetry": 0.15, "Vzz_axis": "at 56° to its shortest bond (to S)", "isotope": "75As", "quadrupole_coupling_size_MHz": 122, "highest_NQR_line_MHz": 61.0}, "As2": {"Vzz_1e21_V_per_m2": -13.2, "asymmetry": 0.47, "Vzz_axis": "at 34° to its shortest bond (to S)", "isotope": "75As", "quadrupole_coupling_size_MHz": 99.5, "highest_NQR_line_MHz": 51.5}, "As3": {"Vzz_1e21_V_per_m2": -17.0, "asymmetry": 0.42, "Vzz_axis": "at 43° to its shortest bond (to S)", "isotope": "75As", "quadrupole_coupling_size_MHz": 127, "highest_NQR_line_MHz": 65.6}, "As4": {"Vzz_1e21_V_per_m2": -14.4, "asymmetry": 0.24, "Vzz_axis": "at 59° to its shortest bond (to S)", "isotope": "75As", "quadrupole_coupling_size_MHz": 108, "highest_NQR_line_MHz": 54.5}, "S1": {"Vzz_1e21_V_per_m2": 16.5, "asymmetry": 0.1, "isotope": "33S", "quadrupole_coupling_size_MHz": 27.7, "highest_NQR_line_MHz": 13.9}, "S2": {"Vzz_1e21_V_per_m2": -13.4, "asymmetry": 0.68, "isotope": "33S", "quadrupole_coupling_size_MHz": 22.5, "highest_NQR_line_MHz": 12.1}, "S3": {"Vzz_1e21_V_per_m2": 16.5, "asymmetry": 0.07, "isotope": "33S", "quadrupole_coupling_size_MHz": 27.7, "highest_NQR_line_MHz": 13.9}, "S4": {"Vzz_1e21_V_per_m2": 16.9, "asymmetry": 0.06, "isotope": "33S", "quadrupole_coupling_size_MHz": 28.3, "highest_NQR_line_MHz": 14.1}, "S5": {"Vzz_1e21_V_per_m2": 15.7, "asymmetry": 0.01, "isotope": "33S", "quadrupole_coupling_size_MHz": 26.3, "highest_NQR_line_MHz": 13.2}, "S6": {"Vzz_1e21_V_per_m2": 17.0, "asymmetry": 0.0, "isotope": "33S", "quadrupole_coupling_size_MHz": 28.5, "highest_NQR_line_MHz": 14.2}, "S7": {"Vzz_1e21_V_per_m2": 15.1, "asymmetry": 0.09, "isotope": "33S", "quadrupole_coupling_size_MHz": 25.3, "highest_NQR_line_MHz": 12.7}, "S8": {"Vzz_1e21_V_per_m2": 16.5, "asymmetry": 0.06, "isotope": "33S", "quadrupole_coupling_size_MHz": 27.7, "highest_NQR_line_MHz": 13.9}, "S9": {"Vzz_1e21_V_per_m2": -13.8, "asymmetry": 0.5, "isotope": "33S", "quadrupole_coupling_size_MHz": 23.1, "highest_NQR_line_MHz": 12.0}, "S10": {"Vzz_1e21_V_per_m2": 17.3, "asymmetry": 0.12, "isotope": "33S", "quadrupole_coupling_size_MHz": 29.0, "highest_NQR_line_MHz": 14.5}}}, "ground_state": {"method": "r²SCAN", "program": "dft", "energy_above_hull_meV_per_atom": 0, "magnetic_order": "none"}, "notes_on_the_results": {"notes": ["By Löwdin's projections, As1's p orbital along the axis of Vzz holds 1.12 electrons, and the two across it 0.85 each on average; As3's p orbital along the axis of Vzz holds 1.05 electrons, and the two across it 0.81 each on average; As4's p orbital along the axis of Vzz holds 1.10 electrons, and the two across it 0.87 each on average. These counts move charge from anions to cations, so they compare only between sites with like neighbours, and to about 0.03 electron. In our tests such counts followed large changes of a gradient, but not always those of about 10%."]}, "run_times": {"this_property": ["r²SCAN single point with electric field gradients (72 atoms, 36 k-points): 96 s on 16 vCPUs (Intel Xeon).", "r²SCAN single point (72 atoms, 36 k-points): 4.8 min on 16 vCPUs (Intel Xeon).", "Together these used 1.7 vCPU-hours."]}}